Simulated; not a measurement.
{"formula": "AuO", "space_group": "C2/m", "property": "Bader charges", "method": {"name": "r²SCAN+rVV10, with Bader's analysis of the density", "program": "our DFT code", "known_error": "In our tests on over 100 crystals, our DFT code's and VASP's mean charges of an element differed by 0.01 e in the median, and by about 0.3 e at most, in perchlorates, where our DFT code's match a calculation with all the electrons."}, "notes": ["Sites are numbered by element in the order of the structure's list, and are given only where an element's atoms differ by 0.05 e or more.", "A Bader charge is not an oxidation state: in a salt it's usually smaller, and in an alloy it also counts how the atoms share the space.", "Our own script averages the atoms' charges, and gives any maximum of the density on a bond between two like atoms of a non-metal or metalloid to those atoms.", "The values leave out spin–orbit coupling."], "caution": "The crystal's structure or ground state is in some doubt; see the notes after the results.", "structure": {"cell": {"a": 6.321, "b": 3.06, "c": 6.227, "beta": 81.94}, "sites": [["Au", "2a", 0, 0, 0], ["Au", "2d", 0, 0.5, 0.5], ["O", "4i", 0.0925, 0, 0.2971]], "relaxed_in": "r²SCAN+rVV10", "starting_structure": "a calculated one from the Alexandria database"}, "values": {"mean_charges_e": {"Au": 0.85, "O": -0.85}, "charges_of_unlike_sites_e": {"Au1": 0.54, "Au2": 1.16}, "mean_basin_volumes_Å3": {"Au": 19.1, "O": 10.7}}, "ground_state": {"method": "r²SCAN+rVV10", "program": "our DFT code", "energy_above_hull_meV_per_atom": 63, "magnetic_order": "none"}, "notes_on_the_results": {"notes": ["The remaining notes are on the crystal's structure and ground state.", "The crystal's relaxation moved far from the starting structure.", "Another structure of this formula, one built by analogy with a form of AgO, in space group P2_1/c, lies 40 meV per atom below the crystal.", "In r²SCAN+rVV10, a gap as narrow as this crystal's is often half the real one, or less."]}, "run_times": {"this_property": ["Our DFT code, r²SCAN+rVV10 single point with Bader charges (4 atoms, 648 k-points): 7 s on 4 vCPUs (AMD EPYC)."]}}